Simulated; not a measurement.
{"material": "amorphous Si₅₂Al₄₈ oxynitride with 8% N", "family": "silicate glasses and oxynitrides", "design": {"base": "Al", "second": "Si", "second_percent": 52, "third": null, "third_percent": 0, "fourth": null, "fourth_percent": 0, "nitrogen": 8}, "nominal_atomic_percent": {"Al": 17.83, "N": 5.03, "O": 57.83, "Si": 19.31}, "method": "The learned potential PET-MAD-S 1.6 cooled 6 melts of about 99 atoms (starting temperature 3900 to 4300 K) at 85 to 94 K/ps, with its pressure corrected to DFT's, to 45% of their starting temperature, and then to 300 K in a few ps. r²SCAN+rVV10 then relaxed each glass's atoms and volume at 0 K. Springs kept the hot anions from pairing. So fast a quench leaves more disorder than a real glass has, and the composition may really crystallise or unmix. VASP then calculated the cells in r²SCAN+rVV10 at one k-point, without spin. A cell counts as relaxed if no force is over 0.15 eV/Å. A learned potential proposes how the ions follow a strain or a field, and directions in which it slides are pinned. That can leave one cell's modulus a fifth too high. The moduli are Voigt's averages, an upper bound. Neighbours are counted within 1.32 times the cation's usual distance to its three nearest anions, and their means are over the cations. The mean bond length averages each kind of bond's median. The formation energy is from the elements' crystals and molecules, whose runs had their own cutoff and k-meshes, with no correction. The electrons' responses are plain r²SCAN's. The spectrum is of independent electrons on a finer mesh, with the empty bands raised by HSE06's shift. Tauc's line is fitted where α is 30,000 to 200,000 per cm, and no gap is given where it ends well below the cells' lowest transitions. The index is at 633 nm, from ε∞ in a finite field, with that spectrum's dispersion.", "check_against_measurements": {"summary": "Against measurements on dense films and bulk glasses of oxides and oxynitrides, this method's mean error, and its root-mean-square error in a change, were: density 1% low and 5% (45 cases); Young's modulus 18% low and 21% (29 cases); index 1% high and 3% (34 cases); dielectric constant κ 3% low and 37% (76 cases); Tauc gap 13% low and 23% (31 cases, and 1 with no value). Over amorphous materials of all sorts, they were 1% high and 2% for 50 bond lengths, and 1% high and 13% for 53 coordination numbers. No formation energy or thermal conductivity was compared.", "properties": {"density": {"bar": "met", "least_change_taken_as_resolved": "12%"}, "Young's modulus": {"bar": "missed, with an error in a change of 21% (23% among films), against a bar of 11% and 64% for predicting no change", "least_change_taken_as_resolved": "26%"}, "refractive index": {"bar": "missed, with an error in a change of 4.1% among films, against a bar of 3.5% and 19% for predicting no change", "least_change_taken_as_resolved": "7%"}, "dielectric constant κ": {"bar": "missed, with an error in a change of 37% (45% among films), against a bar of 15% and 90% for predicting no change", "least_change_taken_as_resolved": "57%"}, "Tauc gap": {"bar": "missed, with an error in a change of 23%, against a bar of 9% and 39% for predicting no change", "least_change_taken_as_resolved": "26%"}, "mean bond length": {"bar": "missed, with an error in a change of 2.7% among films, against a bar of 2% and 22% for predicting no change", "least_change_taken_as_resolved": "4%"}, "mean coordination number": {"bar": "missed, with an error in a change of 13% (15% among films), against a bar of 10% and 69% for predicting no change", "least_change_taken_as_resolved": "17%"}}}, "density_g_per_cm3": {"mean": 2.73, "standard_error": 0.033, "cells": 6}, "youngs_modulus_gpa": {"mean": 112.924, "standard_error": 3.658, "cells": 5}, "refractive_index": {"mean": 1.612, "standard_error": 0.01, "cells": 4}, "static_dielectric_constant": {"mean": 6.353, "standard_error": 0.266, "cells": 4}, "tauc_gap_ev": {"mean": 5.934, "standard_error": 0.094, "cells": 4}, "mean_coordination": {"mean": 4.173, "standard_error": 0.025, "cells": 6}, "mean_bond_length_angstrom": {"mean": 1.724, "standard_error": 0.002, "cells": 6}, "formation_energy_ev_per_atom": {"mean": -2.869, "standard_error": 0.006, "cells": 6}, "reuss_lower_bound_on_youngs_modulus_gpa": 103.9, "neighbours": {"Al": {"N": {"number": 0.396, "median_distance_angstrom": 1.853}, "O": {"number": 3.934, "median_distance_angstrom": 1.807}}, "N": {"Al": {"number": 1.4, "median_distance_angstrom": 1.853}, "Si": {"number": 1.733, "median_distance_angstrom": 1.706}}, "O": {"Al": {"number": 1.219, "median_distance_angstrom": 1.807}, "Si": {"number": 1.19, "median_distance_angstrom": 1.628}}, "Si": {"N": {"number": 0.456, "median_distance_angstrom": 1.706}, "O": {"number": 3.57, "median_distance_angstrom": 1.628}}}, "spectrum": {"note": "Near and below the gap it includes the defect states that so fast a quench leaves.", "photon_energy_ev": [4.9, 5.4, 5.9, 6.4, 6.9, 7.4, 7.9, 8.4, 8.9], "epsilon_2": [0.001, 0.007, 0.021, 0.089, 0.179, 0.3, 0.494, 0.733, 1.003]}, "notes_on_the_results": {"remarks": ["Cell 2 gave no elastic constants. They came out unstable, which this method's noise can cause.", "HSE06's highest filled and lowest empty levels at Γ, which may be a defect's, lie 4.63, 4.95, 5.16, 5.02 eV apart in the cells. It puts the six levels on each side of the gap 1.07 eV further apart, on average, than r²SCAN does.", "Tauc's line is fitted to the cells' mean r²SCAN spectrum of independent electrons, raised by that much, where α is 30,000 to 200,000 cm⁻¹. α first reaches 10,000 cm⁻¹ at 6.20 eV and 100,000 cm⁻¹ at 7.85 eV.", "The cells' own indices are 1.592, 1.614, 1.637, 1.605, and those cells' mean density is 2.723 g/cm³."]}, "run_times": ["melt and quench on the learned potential PET-MAD-S 1.6 (with VASP's single points, to correct its pressure), 6 runs (97 to 102 atoms): 4,628 to 7,487 s each on 4 vCPUs (AMD EPYC).", "r²SCAN+rVV10 relaxation in VASP, 6 runs (97 to 102 atoms): 222 to 410 s each on 16 vCPUs (AMD EPYC, Intel Xeon).", "r²SCAN response to a field in VASP, 4 runs (97 to 102 atoms): 711 to 1,221 s each on 16 vCPUs (AMD EPYC, Intel Xeon).", "r²SCAN response to a field in VASP (again, by damped steps, as the Born charges had missed their sum rule), 2 runs (97 to 102 atoms): 886 to 1,601 s each on 16 vCPUs (AMD EPYC).", "r²SCAN+rVV10 force constants in VASP, 4 runs (97 to 102 atoms): 492 to 578 s each on 16 vCPUs (AMD EPYC).", "r²SCAN+rVV10 elastic constants in VASP, 5 runs (97 to 102 atoms): 504 to 928 s each on 16 vCPUs (AMD EPYC, Intel Xeon).", "HSE06 levels in VASP, 4 runs (97 to 102 atoms): 73 to 162 s each on 16 vCPUs (AMD EPYC, Intel Xeon).", "r²SCAN optical spectrum in VASP, 4 runs (97 to 102 atoms): 435 to 549 s each on 16 vCPUs (AMD EPYC).", "r²SCAN+rVV10 elastic constants in VASP, with no result: 918 s on 16 vCPUs (Intel Xeon)."]}